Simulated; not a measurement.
{"material": "amorphous SiO₂/largely crystalline HfO₂ with an oxide layer of 50% Ag and 50% Lu, at 10.9×10¹⁴ cations/cm²", "family": "thinner and thicker dipole layers between amorphous silica and largely crystalline hafnia", "design": {"dopant": "Lu", "codopant": "Ag", "share": 50, "cations": 12}, "added_cations_1e14_per_cm2": {"Ag": 5.44, "Lu": 5.44}, "method": "Learned potentials made this structure. NEP89 quenched the two films, and PET-MAD relaxed them, and then, with every mass set to 25 u, melted the middle of the stack at 5000 K, held it at 3200 K for 4.5 ps, cooled it to 1400 K in 9 ps and then to 100 K, and relaxed it. r²SCAN at 500 eV (PAW, Γ point, dipole correction) then relaxed it for up to 12 steps, towards 0.12 eV/Å. Atoms tagged 0 stayed where the potentials put them, and those tagged 2 moved as one body. The undoped stacks' and crystalline oxides' values were calculated beforehand in the DFT code, with the same PAW files. A threshold shift is the vacuum step of a blank, which is the same stack with a layer of HfO₂, less this stack's. The blank's layer has as many cations as this one. What HSE06 adds to the blank is taken from a blank with eight. No cell was tested for whether bonds still join the silica to the hafnia.", "check_against_measurements": "At this dose the method failed its check. With La, Al and Y, mean shifts from the blank were 0.37 V off, where predicting no shift gives 0.29, though the three came out in the measured order. From the stack with no layer, which wasn't the check's zero, they were 0.20 V off. The measured values were interpolated or scaled from other doses, and the other elements and quantities are unchecked at this one. No measured shift was compared for Ag. No measured shift was compared for Lu.", "limits": "There is no silicon channel, gate metal or fixed charge, and the layer was put at the interface by hand. The potentials have no explicit long-range electrostatics. PET-MAD's energies favour large dipoles more than r²SCAN's do, so it probably exaggerates differences between layers. The slab's free faces can set its gap. The melt's height is fixed by an assumed volume for each oxide, which the added thickness mostly repeats.", "note": "This is one small glass. Its step scatters from glass to glass by 0.6 to 1.2 V, depending on the layer, so only the mean of many is a prediction. A state's shares are as the DFT code divides it among the atoms, and another division would give other shares.", "zero_of_the_shifts": "The blank only adds HfO₂ to HfO₂, which should shift nothing, yet its vacuum step lies 0.41 ± 0.05 V from that of the stack with no layer, for an unknown cause. So the zero of these shifts is unsure by about that much, and those from the blank were mostly more negative than the measured ones.", "threshold_shift_of_all_cells_V": {"mean": -1.001, "standard_error": 0.092, "cells": 122, "mean_from_the_stack_with_no_layer": -0.573}, "r2SCAN": {"vacuum_step_hafnia_less_silica_eV": 0.553, "slab_gap_eV": 1.78, "highest_filled_state_shares": {"O": 0.65, "Si": 0.01, "Hf": 0.01, "Ag": 0.28, "Lu": 0.05}, "lowest_empty_state_shares": {"O": 0.45, "Si": 0.06, "Hf": 0.0, "Ag": 0.49, "Lu": 0.0}, "threshold_shift_V": -2.309, "largest_force_left_eV_per_angstrom": 0.119, "dopants": {"Ag": {"effective_coordination_number": 3.68, "oxygen_bond_angstrom": 2.376, "share_of_its_oxygens_on_Si": 0.71, "share_of_its_oxygens_on_Hf": 0.29}, "Lu": {"effective_coordination_number": 4.56, "oxygen_bond_angstrom": 2.164, "share_of_its_oxygens_on_Si": 0.48, "share_of_its_oxygens_on_Hf": 0.52}}, "Si_O_Si_bridges": 42, "oxygens_on_one_Si": 12, "O_O_bonds": 0}, "structure_from_the_learned_potentials": {"cell_angstrom": [10.5, 10.5, 30.0], "elements": "O O O O O O O O O Si O O Si Si O Si Si Si O O O O O O O Si O O O O O Si O O O O O O O O O O Si Si Si O Si O O O Si O O O Si Si O O Si Si Si O Si O Si Si O O Si O Si Si O Hf O O Hf Hf Hf O O Hf Hf O O O O Hf O O O O Hf Hf Hf Hf Hf O O O O Hf Hf O O O Hf O Hf O O O Hf Hf O O Hf O O Hf O Hf O O O Hf Hf O O O O O O Hf O O O O O O O O O O O Ag O O O O O Lu Ag Ag O O Lu O O O Ag O Ag Lu Lu Lu Lu Ag", "tags": "011011101101010001010010001001110010000111001101111111010001000001001111211122121221111211221111112221122222122211212222221212211111221222121111111111111111111111111111", "positions_angstrom": [[2.528, 2.356, 7.935], [1.814, 5.789, 10.491], [6.684, 2.142, 10.661], [9.384, 2.866, 5.662], [1.398, 1.929, 10.157], [6.798, 9.229, 17.341], [7.716, 2.045, 14.413], [5.701, 1.542, 8.32], [4.047, 2.146, 10.356], [2.824, 6.899, 9.873], [9.777, 0.232, 5.931], [10.482, 6.73, 12.13], [1.121, 2.605, 8.708], [6.748, 0.787, 14.285], [4.651, 5.591, 5.392], [5.046, 5.304, 8.546], [5.757, 1.38, 6.707], [9.189, 9.458, 9.949], [10.267, 6.33, 7.747], [2.486, 2.547, 12.487], [6.161, 8.542, 8.049], [0.676, 4.146, 8.552], [1.736, 7.092, 16.248], [8.3, 8.687, 6.38], [2.06, 7.514, 8.533], [2.782, 2.344, 6.316], [2.803, 0.119, 11.468], [6.246, 7.569, 5.606], [6.214, 5.723, 7.514], [0.064, 8.948, 10.651], [2.977, 8.168, 10.84], [0.377, 5.462, 11.221], [2.756, 3.814, 5.628], [6.211, 10.37, 6.233], [6.192, 10.136, 10.126], [10.495, 1.789, 7.867], [9.468, 9.701, 8.386], [2.093, 6.323, 6.223], [4.251, 1.66, 6.094], [5.984, 7.73, 10.956], [0.46, 4.112, 12.057], [4.205, 8.935, 13.117], [6.706, 8.83, 6.552], [8.045, 3.649, 6.248], [2.939, 9.122, 12.174], [0.35, 2.264, 14.046], [3.29, 5.213, 6.211], [8.108, 8.277, 9.86], [6.611, 0.362, 12.612], [4.321, 6.387, 9.526], [2.72, 1.71, 11.163], [5.597, 4.05, 9.382], [0.156, 9.016, 17.302], [9.16, 8.891, 12.857], [1.117, 7.121, 7.261], [7.047, 0.63, 11.078], [1.428, 1.684, 5.667], [7.371, 4.934, 5.42], [9.78, 4.975, 8.513], [1.289, 3.363, 13.301], [6.162, 5.963, 5.909], [6.855, 2.518, 6.272], [9.676, 9.382, 6.815], [8.59, 4.231, 7.688], [10.389, 1.69, 6.235], [6.492, 8.58, 9.702], [3.717, 4.89, 7.741], [0.492, 8.458, 6.57], [1.632, 8.316, 17.216], [9.592, 5.312, 10.116], [5.463, 2.459, 9.644], [0.012, 8.356, 12.243], [3.487, 9.03, 24.608], [3.66, 4.129, 19.022], [0.253, 3.501, 17.105], [7.042, 7.902, 20.738], [1.738, 2.629, 24.178], [1.738, 7.878, 24.175], [10.412, 4.056, 19.058], [6.989, 6.589, 24.544], [3.452, 0.255, 20.922], [3.487, 5.214, 23.077], [5.238, 7.877, 24.176], [3.689, 2.818, 20.632], [1.302, 5.612, 18.644], [4.928, 8.312, 19.476], [7.05, 5.405, 20.868], [10.491, 10.464, 23.077], [8.714, 8.247, 18.908], [10.408, 2.706, 20.64], [10.485, 3.78, 24.601], [5.236, 9.344, 22.788], [1.763, 1.686, 20.532], [5.326, 1.618, 20.466], [5.379, 6.69, 20.481], [10.388, 9.505, 19.33], [7.097, 4.189, 19.022], [1.933, 8.176, 18.895], [10.488, 6.59, 24.544], [3.489, 1.34, 24.55], [1.738, 4.093, 22.786], [8.538, 9.236, 16.479], [6.877, 9.39, 19.295], [8.74, 9.348, 22.784], [1.74, 1.367, 22.596], [8.741, 6.619, 22.59], [8.738, 2.627, 24.171], [10.489, 9.031, 24.602], [8.7, 1.606, 20.432], [6.985, 3.778, 24.597], [5.234, 1.365, 22.59], [6.989, 1.338, 24.541], [8.748, 6.82, 20.401], [1.541, 6.618, 20.317], [5.238, 6.616, 22.592], [6.977, 0.228, 20.965], [5.236, 2.628, 24.171], [8.737, 4.096, 22.783], [8.743, 1.368, 22.588], [10.487, 5.213, 23.076], [1.74, 6.615, 22.593], [6.988, 10.462, 23.075], [10.488, 0.224, 20.987], [3.488, 3.781, 24.604], [0.017, 7.959, 20.66], [6.987, 5.213, 23.076], [3.488, 10.463, 23.081], [10.479, 5.405, 20.902], [3.506, 3.711, 17.03], [9.498, 0.473, 15.935], [3.418, 5.739, 20.719], [5.358, 0.37, 18.906], [1.741, 9.342, 22.784], [8.739, 7.88, 24.172], [1.55, 0.436, 18.955], [3.488, 6.588, 24.548], [10.488, 1.339, 24.548], [5.235, 4.094, 22.781], [1.822, 3.229, 19.211], [6.988, 9.029, 24.601], [8.674, 2.878, 18.741], [6.936, 4.195, 16.791], [8.771, 7.463, 15.827], [8.719, 0.177, 18.998], [2.733, 9.496, 16.87], [1.121, 0.061, 15.381], [8.615, 0.288, 10.71], [1.935, 4.396, 14.307], [5.327, 5.446, 18.912], [5.364, 1.27, 15.01], [1.464, 8.833, 12.868], [0.937, 5.19, 15.947], [2.017, 1.929, 17.169], [1.718, 9.938, 9.238], [5.363, 2.912, 18.679], [9.537, 4.716, 15.05], [5.337, 2.855, 16.527], [8.757, 5.45, 18.883], [7.002, 2.787, 20.617], [7.164, 9.772, 14.746], [4.047, 9.991, 15.246], [6.821, 6.488, 13.671], [9.708, 0.49, 13.327], [3.528, 9.798, 18.956], [7.808, 5.746, 15.386], [9.358, 2.612, 15.683], [6.384, 8.397, 13.071], [7.732, 6.037, 11.675]]}, "structure_after_r2SCAN": {"cell_angstrom": [10.5, 10.5, 30.0], "elements": "O O O O O O O O O Si O O Si Si O Si Si Si O O O O O O O Si O O O O O Si O O O O O O O O O O Si Si Si O Si O O O Si O O O Si Si O O Si Si Si O Si O Si Si O O Si O Si Si O Hf O O Hf Hf Hf O O Hf Hf O O O O Hf O O O O Hf Hf Hf Hf Hf O O O O Hf Hf O O O Hf O Hf O O O Hf Hf O O Hf O O Hf O Hf O O O Hf Hf O O O O O O Hf O O O O O O O O O O O Ag O O O O O Lu Ag Ag O O Lu O O O Ag O Ag Lu Lu Lu Lu Ag", "tags": "011011101101010001010010001001110010000111001101111111010001000001001111211122121221111211221111112221122222122211212222221212211111221222121111111111111111111111111111", "positions_angstrom": [[2.528, 2.356, 7.935], [1.807, 5.72, 10.42], [6.763, 2.18, 10.585], [9.384, 2.866, 5.662], [1.422, 1.885, 10.12], [6.618, 9.103, 17.103], [7.619, 2.136, 14.129], [5.701, 1.542, 8.32], [4.081, 2.128, 10.37], [2.815, 6.864, 9.879], [9.777, 0.232, 5.931], [10.555, 6.714, 12.116], [1.121, 2.605, 8.708], [6.63, 0.895, 14.07], [4.651, 5.591, 5.392], [5.046, 5.304, 8.546], [5.757, 1.38, 6.707], [9.196, 9.415, 9.947], [10.267, 6.33, 7.747], [2.427, 2.381, 12.467], [6.161, 8.542, 8.049], [0.676, 4.146, 8.552], [1.536, 6.99, 15.972], [8.3, 8.687, 6.38], [2.06, 7.514, 8.533], [2.782, 2.344, 6.316], [2.839, 0.027, 11.334], [6.246, 7.569, 5.606], [6.214, 5.723, 7.514], [0.084, 8.89, 10.598], [2.931, 8.06, 10.916], [0.383, 5.442, 11.192], [2.756, 3.814, 5.628], [6.211, 10.37, 6.233], [6.269, 10.199, 9.97], [10.495, 1.789, 7.867], [9.468, 9.701, 8.386], [2.093, 6.323, 6.223], [4.251, 1.66, 6.094], [5.916, 7.86, 10.962], [0.424, 4.026, 11.913], [4.169, 8.974, 13.151], [6.706, 8.83, 6.552], [8.045, 3.649, 6.248], [2.922, 9.092, 12.187], [0.259, 2.304, 13.989], [3.29, 5.213, 6.211], [8.098, 8.25, 9.833], [6.513, 0.365, 12.451], [4.327, 6.392, 9.516], [2.736, 1.63, 11.119], [5.593, 4.049, 9.363], [0.064, 9.014, 16.968], [9.096, 8.881, 12.707], [1.117, 7.121, 7.261], [7.087, 0.652, 10.978], [1.428, 1.684, 5.667], [7.371, 4.934, 5.42], [9.78, 4.975, 8.513], [1.241, 3.297, 13.179], [6.162, 5.963, 5.909], [6.855, 2.518, 6.272], [9.676, 9.382, 6.815], [8.59, 4.231, 7.688], [10.389, 1.69, 6.235], [6.494, 8.611, 9.694], [3.717, 4.89, 7.741], [0.492, 8.458, 6.57], [1.499, 8.24, 16.9], [9.572, 5.332, 10.1], [5.48, 2.464, 9.642], [-0.003, 8.346, 12.21], [3.383, 8.962, 24.294], [3.403, 4.156, 18.788], [0.239, 3.359, 16.903], [6.944, 7.809, 20.428], [1.634, 2.562, 23.864], [1.635, 7.811, 23.861], [10.338, 3.928, 18.798], [6.886, 6.521, 24.23], [3.34, 0.189, 20.604], [3.384, 5.147, 22.763], [5.135, 7.81, 23.862], [3.568, 2.804, 20.365], [1.5, 5.379, 18.472], [4.779, 8.219, 19.239], [6.968, 5.322, 20.539], [10.388, 10.397, 22.763], [8.626, 8.149, 18.592], [10.283, 2.61, 20.334], [10.382, 3.712, 24.287], [5.133, 9.277, 22.474], [1.648, 1.53, 20.225], [5.166, 1.586, 20.14], [5.288, 6.592, 20.188], [10.291, 9.404, 19.033], [6.974, 4.114, 18.698], [1.774, 8.046, 18.572], [10.385, 6.523, 24.23], [3.386, 1.272, 24.236], [1.635, 4.026, 22.472], [8.401, 9.321, 16.303], [6.724, 9.304, 19.029], [8.637, 9.281, 22.47], [1.637, 1.299, 22.282], [8.638, 6.552, 22.276], [8.634, 2.56, 23.856], [10.385, 8.964, 24.288], [8.566, 1.504, 20.091], [6.882, 3.71, 24.283], [5.131, 1.298, 22.276], [6.886, 1.271, 24.227], [8.65, 6.732, 20.08], [1.462, 6.566, 20.076], [5.134, 6.549, 22.278], [6.878, 0.177, 20.648], [5.133, 2.56, 23.857], [8.634, 4.029, 22.469], [8.64, 1.301, 22.274], [10.384, 5.146, 22.762], [1.637, 6.548, 22.278], [6.885, 10.394, 22.761], [10.354, 0.14, 20.661], [3.385, 3.713, 24.289], [-0.087, 7.876, 20.373], [6.884, 5.146, 22.761], [3.385, 10.395, 22.767], [10.408, 5.336, 20.568], [3.249, 3.969, 16.701], [9.319, 0.547, 15.724], [3.337, 5.663, 20.473], [5.224, 0.287, 18.63], [1.637, 9.275, 22.47], [8.636, 7.813, 23.858], [1.446, 0.263, 18.66], [3.384, 6.521, 24.233], [10.385, 1.271, 24.233], [5.132, 4.027, 22.467], [1.731, 2.967, 18.852], [6.885, 8.962, 24.287], [8.58, 2.784, 18.382], [6.902, 4.174, 16.495], [8.604, 7.67, 15.406], [8.602, 0.071, 18.643], [2.702, 9.304, 16.565], [0.953, 0.03, 15.064], [8.657, 0.286, 10.668], [2.011, 4.394, 14.01], [5.21, 5.361, 18.616], [5.215, 1.444, 14.711], [1.417, 8.893, 12.86], [1.214, 4.957, 15.835], [2.024, 1.804, 16.793], [1.776, 9.881, 9.213], [5.152, 2.866, 18.274], [9.613, 4.75, 14.983], [5.098, 3.105, 16.17], [8.691, 5.343, 18.569], [6.87, 2.711, 20.234], [6.999, 9.917, 14.634], [3.854, 10.487, 15.344], [6.766, 6.389, 13.503], [9.518, 0.561, 13.212], [3.422, 9.692, 18.645], [7.881, 5.797, 15.218], [9.139, 2.693, 15.637], [6.339, 8.38, 13.092], [7.757, 5.894, 11.66]]}, "run_times": ["melt and quench of 2 cells with the learned potential PET-MAD, 64 runs (168 atoms): 2,308 to 5,326 s each on 4 vCPUs (AMD EPYC, Intel Xeon).", "r²SCAN relaxation, 125 runs (168 atoms): 147 to 1,434 s each on 16 vCPUs (AMD EPYC, Intel Xeon).", "HSE06 single point, 4 runs (168 atoms): 546 to 1,213 s each on 16 vCPUs (AMD EPYC, Intel Xeon)."]}